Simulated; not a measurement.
{"formula": "Zr3Se", "space_group": "Pnma", "property": "dilute substitutional solute", "of": {"solute": "Al"}, "method": {"name": "r²SCAN supercell, relaxed in a fixed cell and corrected for its strain", "program": "dft", "known_error": "In pure non-magnetic metals, plain r²SCAN missed 22 measured heats of solution by 0.13 eV on average and up to 0.5, 32 changes of volume by 0.6 Å³ and up to 3.8, with transition metals' the worst, and 18 bindings with a vacancy by 0.07 eV and up to 0.2, and all three heats at saturation were 0.3 to 0.7 eV too high; no compound was checked."}, "notes": ["One atom of Al took the place of one of Se or Zr in a supercell of 64 atoms that repeats every 11.4 Å, and the atoms were relaxed in the fixed cell. Each of three unlike sites was calculated.", "An element's sites are numbered in the order in which the structure lists them."], "structure": {"cell": {"a": 6.708, "b": 8.734, "c": 5.679}, "sites": [["Zr", "4c", 0.0233, 0.25, 0.1267], ["Zr", "8d", 0.1995, 0.0402, 0.6282], ["Se", "4c", 0.3956, 0.25, 0.9047]], "relaxed_in": "r²SCAN", "starting_structure": "a calculated one from the Alexandria database"}, "values": {"replaces": "Se", "heat_of_solution_from_its_element_eV": -0.95, "chemical_potential_of_the_replaced_atom_for_that_heat_from_its_element_eV": -3.17, "heat_of_solution_at_saturation_eV": 0.39, "change_of_volume_Å3_per_solute_atom": 5.1}, "ground_state": {"method": "r²SCAN", "program": "dft", "energy_above_hull_meV_per_atom": 9, "magnetic_order": "none"}, "notes_on_the_results": {"notes": ["Its heat of solution on Se is −0.95 eV, counted from fcc Al (space group Fm-3m), so dissolving it gives off heat. That is for the growth of the host that favours the solute most, with a chemical potential, counted from the element at 0 K, of −3.17 eV for Se, in equilibrium with elemental Zr and solid Zr₂Se from the Materials Project. The heat would be 0.52 eV on Zr1 and 0.85 eV on Zr2, in the growth that favours each. At saturation the heat on Se is 0.39 eV, with chemical potentials, counted from the elements at 0 K, of −1.34 eV for Al and −3.17 eV for Se, in equilibrium with solid Zr₂Se from the Materials Project and solid Zr₆AlSe₂ (structure by analogy). That heat depends on how stable solid Zr₆AlSe₂ really is, for which only a predicted structure was used. The higher the heat at saturation, the less dissolves.", "With the Al on Se, relaxing moves the nearest atoms: 9 Zr by 0.01 Å outwards on average. The Al ends 0.02 Å off the site, and as nearest neighbours has 9 Zr at 2.77 to 3.11 Å. By the cell's stress and the host's bulk modulus, each atom of Al would swell the crystal by 5.1 Å³, or 25% of a mean atom's volume. This state has no moments, and no run started with one on the solute.", "On Zr1 the Al would change the volume by −2.5 Å³, and has 3 Se at 2.64 to 3.59 Å and 10 Zr at 3.08 to 3.51 Å. On Zr2 it would change the volume by −2.5 Å³, and has 3 Se at 2.83 to 2.91 Å and 6 Zr at 2.91 to 3.15 Å.", "No site between the atoms was calculated. Each cell was relaxed again after the Al had been pushed 0.3 Å off its place, so that no symmetry could hold it. That gained no more than 0.02 eV. A lower form may still have been missed. Zero-point motion and the entropy of vibrations are left out."]}, "run_times": {"this_property": ["Choice of a supercell: 3 s on 16 vCPUs (AMD EPYC).", "r²SCAN single point, 9 runs: from 48 s (16 atoms, 500 k-points) to 8.0 min (64 atoms, 5×5×5 k-mesh) on 16 vCPUs (Intel Xeon), summing to 32 min.", "r²SCAN relaxation in a fixed cell, 9 runs (64 atoms, 16 k-points): from 1.7 min to 4.6 min (both of those: 6 steps) on 16 vCPUs (Intel Xeon), summing to 24 min.", "Together these used 15 vCPU-hours.", "Its runs, timed or not, include those on the perfect crystal, but not any shared ones behind its elements' energies and its competing phases."]}}